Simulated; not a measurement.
{"material": "amorphous W₅₇B₃₁Mo₁₂", "nominal_atomic_percent": {"B": 31.0, "Mo": 12.0, "W": 57.0}, "how_its_cells_were_made": "The learned potential PET-MAD-S 1.6 cooled 6 melts of about 100 atoms (starting temperature 4500 K) at 120 K/ps, with its pressure corrected to DFT's, to 45% of their starting temperature, and then to 300 K in a few ps. VASP, in r²SCAN at one k-point, without spin, then relaxed each glass's atoms and volume at 0 K. So fast a quench leaves more disorder than a real glass has, and the composition may really crystallise or unmix.", "cells": 6, "density": {"method": "The volume that VASP's r²SCAN gave after the learned potential's quench.", "known_error": "Against 31 measured amorphous metals it was 3% high on average, and its root-mean-square error in a change was 9%.", "g_per_cm3": 15.2}, "resistivity": {"method": "Calculated by the Kubo–Greenwood formula, in r²SCAN without spin, by our plane-wave PAW DFT code, at 500 eV on a shifted 3×3×3 mesh. The formula's delta function is broadened to a half-width of 0.1 eV at 1/e of its height. The cells' conductivities are averaged over the axes and then over the cells. The structure is VASP's relaxed one, with no thermal motion, so the temperature enters only by the Fermi function. Spin–orbit coupling, localisation beyond the cell, and a real sample's impurities, voids and surfaces are left out.", "known_error": "It narrowly missed our bar on 93 measured amorphous metals with under 40% of Mn, Fe and Co. It was about 10% low on average, and the root-mean-square error of the logarithm was 26% (32% among films), against 53% for one constant. By a split made afterwards, the 71 that are based on transition metals give 21% against 28%, with 83% of clearly different pairs in the right order, where our bar is 85%. All ten that measure over 300 µΩ cm came out at 0.4 to 0.7 of that. Only one of the 93 held nitrogen, and none was a boride or phosphide of an early transition metal.", "numerical_tests": "In tests on other cells, a 4×4×4 mesh moved seven resistivities by −2 to +7%. In PBEsol, 200 atoms moved three glasses' by about 1%, and raised a better conductor's by 19%. Our own sum on VASP's matrix elements agreed within 3% in three cells, in r²SCAN and PBEsol.", "cautions": ["Some of these results are doubtful; see the notes after them."], "at_300_k_microohm_cm": 157.0, "its_standard_error_over_the_cells": 3.0, "by_cell_microohm_cm": {"1": 163.0, "2": 159.0, "3": 154.0, "4": 158.0, "5": 145.0, "6": 163.0}, "at_other_broadenings_microohm_cm": {"0.05 eV": 168.0, "0.2 eV": 152.0, "0.4 eV": 147.0}, "notes_on_the_results": {"cautions": ["In cells 1, 2, 3 and 6, the program found no broadening at which the conductivity is level at 300 K.", "Among the checked alloys that were calculated at 100 to 200 µΩ cm, one constant did as well as this method (22%), so a small difference from another such alloy may not be real."]}}, "thermal_conductivity": {"method": "The electrons' part is from the same Kubo–Greenwood sums, in r²SCAN without spin, by our plane-wave PAW DFT code. The vibrations' part is by the harmonic theory of Allen and Feldman, in r²SCAN without spin, by our plane-wave PAW DFT code. That relaxed the atoms of cells 1 and 2 again, and found the force constants by perturbation theory, at 500 eV and Γ with the levels smeared by 0.2 eV. They were interpolated to 4×4×4 wavevectors, and the theory's delta function was given a standard deviation of 0.58 to 0.6 meV. The structure is frozen at every temperature. Anharmonicity and the long free paths of sound waves are left out.", "known_error": "It failed our check on 17 totals from laboratories, with a root-mean-square error of the logarithm of 44%, against 42% for a guess from one resistivity for all. Without one paper's three Fe–Sn films, whose values are indirect, those are 27 and 39%. By a split made afterwards, the seven non-magnetic ones, all bulk glasses of Zr or Pd, give 9 and 15%, but are too few to judge by. The electrons' part has the resistivity's error. In five non-magnetic glasses the vibrations' part was 0.4 to 0.8 of what the measured total leaves after the Wiedemann–Franz law. Only room temperature was compared.", "total_at_300_k_w_per_m_k": 5.22, "electrons_part_at_300_k_w_per_m_k": 4.7, "their_lorenz_number_v2_per_k2": 2.45e-08, "vibrations_part_at_300_k_w_per_m_k": 0.52, "total_by_temperature_w_per_m_k": {"100 K": 1.98, "150 K": 2.82, "200 K": 3.62, "250 K": 4.42, "300 K": 5.22, "400 K": 6.83, "500 K": 8.47, "600 K": 10.1}}, "thermopower": {"method": "The same Kubo–Greenwood sums, in r²SCAN without spin, by our plane-wave PAW DFT code.", "known_error": "It isn't converged in the mesh or the broadening, and halving or doubling that flipped its sign in about a third of 270 alloys. In three papers' nine glasses, eight of them based on Ca or Ga, its sign was right, and its root-mean-square error was 4 µV/K, against 6 for guessing zero. It didn't follow their changes with composition.", "at_300_k_microvolt_per_k": 0.8, "its_standard_error_over_the_cells": 1.0, "at_other_broadenings_microvolt_per_k": {"0.05 eV": 1.4, "0.2 eV": -0.6}}, "density_of_states": {"method": "Our sums over the same levels, in r²SCAN without spin, by our plane-wave PAW DFT code, each broadened by exp(−x²/s²) with s = 0.15 eV, and counting both spins.", "known_error": "It wasn't checked against measurements. A measured Sommerfeld coefficient is larger than the bare one, by the electrons' coupling to vibrations and spins.", "at_the_fermi_level_per_ev_and_atom": 0.46, "bare_sommerfeld_coefficient_mj_per_k2_and_mole_of_atoms": 1.1, "by_depth_below_the_fermi_level_per_ev_and_atom": {"0.5 eV": 0.5, "1 eV": 0.58, "1.5 eV": 0.66, "2 eV": 0.76, "2.5 eV": 0.83, "3 eV": 0.87, "3.5 eV": 0.87, "4 eV": 0.82, "4.5 eV": 0.72, "5 eV": 0.56, "5.5 eV": 0.45, "6 eV": 0.38, "6.5 eV": 0.34, "7 eV": 0.27, "7.5 eV": 0.06, "8 eV": 0.18}}, "thermodynamics": {"method": "Our harmonic sums over the modes of cells 1 and 2, in r²SCAN without spin, by our plane-wave PAW DFT code, at constant volume and with no part for electrons or spins.", "known_error": "They weren't checked against measurements. They leave out anharmonicity, expansion, the glass transition and the configurational entropy.", "heat_capacity_j_per_g_k": {"100 K": 0.103, "150 K": 0.132, "200 K": 0.152, "250 K": 0.165, "300 K": 0.175, "400 K": 0.187, "500 K": 0.194, "600 K": 0.198}, "vibrational_entropy_at_300_k_j_per_k_and_mole_of_atoms": 27.4, "zero_point_energy_mev_per_atom": 50.4}, "run_times": ["r²SCAN ground state and Kubo–Greenwood sums in our DFT code, 6 runs (98 to 102 atoms): 141 to 173 s each on 16 vCPUs (AMD EPYC).", "r²SCAN relaxation, perturbation theory and Allen–Feldman sums in our DFT code, 2 runs (98 to 102 atoms): 440 to 503 s each on 16 vCPUs (AMD EPYC)."]}